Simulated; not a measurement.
{"film": "amorphous In–Ga–Zn oxide (In:Ga:Zn = 3:1:2)", "defect": "one added H", "method": "Plane-wave PAW DFT in VASP 6.6.1, with the potentials In_d, Ga_d_GW, Zn, O and H, at 450 eV, in a periodic amorphous cell of about 72 metal atoms, made self-consistent at the one k-point (¼, ¼, ¼). Each run begins with a rough one in PBEsol, which in a charged cell gives a BRMIX warning, as it starts from neutral atoms. Every run is a single point at a structure that r²SCAN relaxed in our DFT code, in a cell that a learned potential had quenched. A defect's structure is a minimum from a search about one site. It needn't be the lowest there, nor its charge the stable one. The cell has one defect for about 100 O, and a uniform background cancels any charge. Its O are matched to the perfect film's by the least movement, which also names any vacant site, and a distance from the defect is from the nearest of that site and its H. r²SCAN and LAK are meta-GGAs, and HSE06 is a screened hybrid. A quadrupole coupling, as NMR sees it, is C_Q = eQV_zz/h, where V_zz is the largest principal value in size of the electric field gradient at the nucleus, with the atoms at rest and no spin. η is that tensor's asymmetry, from 0 to 1, and near 1 the sign of C_Q means little. Q is 2.85783 for ²H, −25.58 for ¹⁷O, 772 for ¹¹⁵In, 107 for ⁷¹Ga and 122 for ⁶⁷Zn, in mb (Pyykkö, Mol. Phys. 116, 1328, 2018), the last good to 8%. The cores are frozen, so their polarisation is left out. The atoms described are any H, any hydroxyl's O, the nearest metal to any H on metal and, where electrons are trapped, the nearby metal or pair of metals whose spheres gain most s electrons in r²SCAN. Beside an H, those must also match the metals that hold the electrons in our DFT code. If that leaves no O or no metal, the most changed one is added, which is that within 4 Å whose 1s level the defect moves most, up or down. In, Ga and Zn count as bonded to O within 2.65, 2.35 and 2.5 Å, and to H within 2.45, 2.2 and 2.25, and H to O within 1.3.", "film's_making": "The film is modelled by 7 cubic, periodic and stoichiometric cells of 168 atoms, with no surface and no hydrogen of their own. A learned potential cooled each from a melt, at 10 K/ps from 1,900 to 700 K, at no pressure. 1 more of this film's cells was dropped for beginning to crystallise. r²SCAN relaxed the cells to zero pressure, though a cube keeps a shear stress of about 1 GPa, and aged them: it put a vacancy (neutral, and +2) or a proton at each O, or a hydride beside each metal atom, relaxed, undid that and relaxed again, and kept any form that was over 0.04 eV lower with no O–O or metal–metal bond. A wider search can still find lower ones. A sputtered or ALD film isn't made so, and its structure may differ.", "known_errors": "Against PySCF's r²SCAN with all electrons in 11 small molecules, the gradients at In, Ga and Zn were on average 10 to 12% too small with the usual potentials, and 2 to 4% with semicore ones, which free the next s and p shells. With either they were about 4% too small at O, and 3% too large at H. In four cells of amorphous InGaZnO₄, semicore potentials raised In's by 10%, Ga's by 9% and Zn's by 4%. No value here is corrected for that. In five defects' cells with the usual potentials, a cutoff of 600 eV or four k-points moved an element's in r²SCAN by under 1% on average. No larger cell was tried, and no second code has repeated a film.", "lab_check": "Against seven measured couplings of Zn, Ga and O in crystalline oxides and hydroxides, r²SCAN's median miss was 20%, which misses our bar of 15%, LAK's 20% and HSE06's 18%. r²SCAN's were 20 to 26% too small at three Ga, 43% at the one Zn, and up to 17% too large at three O. With semicore potentials, which we tried afterwards, its median miss was 18%. We found none at In or H, or in a film.", "series": "Quadrupole couplings: added H atoms in amorphous In–Ga–Zn oxide (In:Ga:Zn = 3:1:2)", "cell": {"name": "cell 3, site 135", "atoms_with_no_defect": "In36 Ga12 Zn24 O96", "side_Å": 13.04, "film's_density_g/cm³": 6.19}, "charge": "−1", "hydrogen_is": "a hydroxyl", "atoms_within_4_Å_of_the_defect_or_described_below,_by_their_numbers_in_this_cell,_xyz_in_Å": "H 168: 0.00 0.00 0.00; O 102: 0.96 0.15 0.00; Ga 45: 1.67 0.63 -1.75; O 72: -2.12 -0.25 -1.75; In 21: 2.14 -1.73 0.47; Zn 70: 1.76 1.30 1.76; O 136: 0.86 -0.58 -2.86; O 81: 0.58 -2.04 2.20; O 91: -2.71 1.28 0.61; O 131: 0.12 2.62 1.73; Zn 65: -1.46 2.79 0.52; Ga 40: -0.98 -0.21 -3.14; O 85: 0.96 -3.14 -0.45; O 143: -1.37 2.78 -1.44; Zn 54: -0.43 -0.81 3.32; O 135: 1.54 2.33 -2.22; O 123: 3.38 0.23 -1.17; O 105: 1.01 0.73 3.50; O 97: -2.42 -2.92 0.14; O 106: 2.90 2.57 0.61; In 10: -3.16 1.69 -1.65; In 35: -3.64 -1.35 -0.73; In 33: -0.19 -3.80 1.13; In 5: 4.37 -0.42 2.59", "about_this_form": ["In r²SCAN this form's highest filled level lies over the conduction edge or within 0.3 eV of it, so in a larger cell the band may take its electrons.", "Its H is bonded as at charge +1, and metals nearby trap the two further electrons. Except in Ga-rich films with no In, such forms nearly always lie over their site's form at +1 in HSE06, even with the Fermi level at the conduction edge."], "nuclei": [{"nucleus": "²H of atom 168", "is": "a hydroxyl's H", "neighbours_(and_how_many_O_each_metal_has)": "nearest O at 0.974 and 2.76 Å; its O has Ga at 1.94 Å (4 O), Zn at 2.25 Å (4 O), In at 2.27 Å (5 O)", "C_Q_MHz": {"r²SCAN": 0.278, "LAK": 0.279, "HSE06": 0.28}, "η": {"r²SCAN": 0.03, "LAK": 0.04, "HSE06": 0.03}}, {"nucleus": "¹⁷O of atom 102", "is": "a hydroxyl's O", "neighbours_(and_how_many_O_each_metal_has)": "Ga at 1.94 Å (4 O), Zn at 2.25 Å (4 O), In at 2.27 Å (5 O); H at 0.974 Å", "from_the_defect_Å": 0.97, "in_the_perfect_film": "Ga at 1.85 Å (4 O), Zn at 1.94 Å (4 O), In at 2.06 Å (5 O)", "moved_from_there_Å": 0.63, "in_the_perfect_film_in_r²SCAN": {"C_Q_MHz": 5.18, "η": 0.2}, "C_Q_MHz": {"r²SCAN": -6.05, "LAK": -6.29, "HSE06": -6.07}, "η": {"r²SCAN": 0.5, "LAK": 0.44, "HSE06": 0.5}}, {"nucleus": "¹¹⁵In of atom 5", "is": "a metal with a share of the trapped electrons", "neighbours": "O at 2.18, 2.18, 2.25, 2.38 and 2.52 Å; nearest metal Zn at 3.23 Å", "from_the_defect_Å": 5.09, "in_the_perfect_film": "O at 2.13, 2.21, 2.22, 2.23, 2.28 and 2.38 Å; nearest metal Zn at 3.01 Å", "moved_from_there_Å": 2.64, "s_electrons_gained_in_r²SCAN": 0.14, "in_the_perfect_film_in_r²SCAN": {"C_Q_MHz": -98, "η": 0.85}, "C_Q_MHz": {"r²SCAN": -157, "LAK": -169, "HSE06": -176}, "η": {"r²SCAN": 0.9, "LAK": 0.81, "HSE06": 0.88}}], "other_atoms_within_4_Å": {"columns": "the atom (and its neighbours), its distance from the defect in Å, C_Q in MHz in the perfect film in r²SCAN, the same here in r²SCAN, LAK and HSE06, and η here in r²SCAN", "rows": ["Ga 45 (4 O) 2.50 -10.9 25.2 25.3 26.2 0.64", "O 72 (In2Ga) 2.76 5.23 -5.26 -4.93 -5.50 0.86", "In 21 (5 O) 2.80 174 -257 -253 -269 0.55", "Zn 70 (4 O) 2.81 21.0 -23.3 -23.5 -24.3 0.91", "O 136 (Ga3) 3.04 6.15 6.06 5.66 6.26 0.20", "O 81 (In2Zn2) 3.05 -3.16 -2.16 -2.02 -2.27 0.22", "O 91 (In2Zn) 3.06 -4.73 -4.98 -4.59 -5.31 0.83", "O 131 (GaZn3) 3.15 0.74 -1.18 -1.14 -1.25 0.89", "Zn 65 (4 O) 3.20 16.3 11.4 11.6 11.9 0.47", "Ga 40 (4 O) 3.29 -16.2 -17.9 -17.9 -18.8 0.26", "O 85 (In3) 3.31 4.14 4.29 3.83 4.59 0.35", "O 143 (In2Zn, was In3Zn) 3.42 3.04 4.87 4.50 5.16 0.09", "Zn 54 (5 O, was 3 O) 3.44 -44.7 28.2 28.9 28.6 0.76", "O 135 (In2Ga) 3.57 4.94 3.99 3.60 4.23 0.78", "O 123 (InGa2) 3.59 4.63 3.94 3.66 4.19 0.42", "O 105 (InGaZn2) 3.72 -2.64 1.84 1.69 -1.91 0.94", "O 97 (In3Zn, was In2Zn) 3.79 2.90 2.67 2.32 2.91 0.51", "O 106 (InGaZn2) 3.92 -2.25 1.82 1.73 1.87 0.75", "In 10 (6 O) 3.94 -240 249 245 260 0.70", "In 35 (5 O) 3.95 148 166 162 176 0.24", "In 33 (6 O, was 5 O) 3.97 374 287 284 302 0.91"]}, "run_times": ["r²SCAN ground state, with core levels and field gradients, in VASP, 2 runs (168 to 169 atoms): 530 to 761 s each on 16 vCPUs (AMD EPYC, Intel Xeon).", "LAK ground state, with core levels and field gradients, in VASP (169 atoms): 864 s on 16 vCPUs (AMD EPYC).", "HSE06 ground state, with core levels and field gradients, in VASP (169 atoms): 3,862 s on 16 vCPUs (AMD EPYC)."]}